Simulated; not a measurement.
{"film": "amorphous In–W oxide (In:W = 14:1)", "defect": "one added H", "series": "Added H atoms in amorphous In–W oxide (In:W = 14:1), from site to site", "method": "Plane-wave PAW DFT in our DFT code, at the one k-point (¼, ¼, ¼) and at the film's own fixed lattice. r²SCAN found the structures, with the middle of a smooth cutoff at 330 eV in the searches and then at 540 eV. HSE06, DD-PBE0 and HISS are single points at those structures, at 510 eV. DD-PBE0 has 1/ε∞ = 0.24 of exact exchange, by the film's calculated ε∞, and HISS is a double range-separated hybrid. An even number of electrons was relaxed without spin, and then tested for a lower magnetic state in r²SCAN, but in the hybrids' single points only at saddles with a narrow gap, and where W has about a fifth or more of r²SCAN's highest filled level. \"HSE06, relaxed\" is no single point, but has each structure converged again in HSE06. At each charge DFT relaxed starting structures about the site, and for a full shell that stayed there a learned potential proposed more. The lowest form at the site was taken, which needn't be the lowest in the cell. Where hops were searched, it then settled, step by step, into any lower minimum that it reaches with its electrons kept, either over less than 0.2 eV or, if that minimum is no hop away, by a way no higher than its lowest hop. Values are for the settled form unless they say otherwise. No search was made for single electrons on one or two W ions, which r²SCAN may not hold. H was searched throughout one sphere, of radius 3.5 Å about an O, so its forms lie at different places. At +1 it's a hydroxyl. At −1 it was searched as H⁻ on metal, and separately as a hydroxyl beside two electrons that metals trap within 4.2 Å of the H, and a level takes the lower of those in each method unless it says otherwise. That second search mostly began by drawing two metals together as the O between them made way, or by making room for a lone pair on any Sn, Sb or Ge. It had no learned potential, hops or settling, so how fast its form arises is unknown, and charge 0 wasn't started from it. A formation energy has the Fermi level at the conduction edge, counts O from ½O₂ and H from ½H₂ at rest, and has Kumagai and Oba's correction for a charge's images. A level (q/q′) is the Fermi level at which those charges tie. Levels are counted from the same method's conduction edge in the perfect cell, with its atoms at rest, so a negative one is in the gap and a positive one in the band. That edge is at Γ, from a 2×2×2 mesh. Electrons that spread over more than a quarter of the atoms are the band's, and give no value. Atoms' shares and charges, lengths and harmonic wavenumbers are r²SCAN's. A free energy adds the ideal gas and three modes for each atom that comes or goes, and no other change in the film's vibrations or edges. To see whether the glass itself had relaxed, each full shell's form was undone, with any missing O put back in the best of up to 25 holes. A form one hop away wasn't, and may include such a gain. It's the end of one of the lowest few hops, and others may end lower. A metal counts as bonded to O and to H within 2.65 and 2.45 Å for In and 2.55 and 2.25 Å for W. A bond to O is broken or made if it passes that by 0.15 Å on both sides. Coordinates are in Å from the O, the vacant site, the H or the middle of two H.", "film's_making": "The film is modelled by 6 cubic and periodic cells of 156 atoms, with no surface and no hydrogen of their own. They're fully oxidised (In at +3, W at +6), so no cation dopes them, and they have no carriers. A learned potential cooled each from a melt, at 30 K/ps from 1,900 to 700 K, at no pressure. Its cations began mixed at random, and cells so small can't show whether they would separate. 1 more of this film's cells was dropped for beginning to crystallise. r²SCAN relaxed the cells to zero pressure, though a cube keeps a shear stress, mostly of 1 to 2 GPa, and aged them: it put a vacancy (neutral, and +2) or a proton at each O, or a hydride beside each metal atom, relaxed, undid that and relaxed again, and kept forms that were over 0.04 eV lower with no O–O or metal–metal bond. A wider search can still find lower ones. A sputtered or ALD film isn't made so, and its structure may differ.", "known_errors": "A random sample of defects was repeated, across some tens of amorphous oxides of In or Sn with various other cations. At the same structures, 34 r²SCAN levels differed in VASP by 0.03 eV, and 70 formation energies by 0.05 (root mean squares; 2 and 4% of the gap). From each method's conduction edge, 136 levels lay on average 0.53 eV higher in r²SCAN than in the RPA with G₀W₀'s edge, and 0.38 higher in HSE06 (20 and 14% of G₀W₀'s gap). DD-PBE0's and HISS's differed from the RPA's by 2 and 4% of it (root mean squares), though their gaps are 19 and 23% wider. None of those was a one-electron level, or that of a hydroxyl's own search. At 16 sites in ten oxides with other cations than In, Ga and Zn, about 50% more starts were added to r²SCAN's search for a hydroxyl at −1. Fourteen kept their energy within 0.05 eV. One came out 0.09 eV higher, and one 0.74 lower, which lowers its level by about a third of r²SCAN's gap. The following tests are of the same methods in amorphous In–Ga–Zn oxides. At 34 sites r²SCAN's search was repeated with twice the effort and another seed. Of their 60 forms, 49 kept their energy within 0.05 eV. Seven came out lower, by up to 0.4 eV (about 30% of r²SCAN's gap), and four higher, by up to 0.75. Forms in five compositions were relaxed again in cells eight times as large, in r²SCAN at the lower cutoff and with no new search. Some bare vacancies then gave their electrons to the band, and fell by 0.4 to 1.5 eV (30% of r²SCAN's gap or more), so the small cell can hold forms that a film wouldn't. They were all three neutral ones whose filled level lay within 0.3 eV of the conduction edge, three of 13 from there to 0.7, and seven of nine at +1 within 0.6, but none of 13 deeper forms. With electrons kept at the defect, 39 levels moved by 0.05 eV (root mean square; 4% of that gap), and 81 formation energies by 0.06, but 20 others, in which more than five atoms move over 0.5 Å, by 0.18 (15%). Those tests were made before the hydroxyl was searched at −1. With about twice the starts its energy stayed within 0.05 eV at 17 of 24 sites, fell at six, by up to 0.3 eV (about 25% of r²SCAN's gap), and rose at one, by 0.4. A site then also starts from the whole cell's other minima, which lowered about one in eight, by a median of 0.3 eV and up to 1.2. Others may be missed by as much. In cells eight times as large, 20 forms with two electrons trapped beside one H were relaxed again too. Five of the nine whose filled level lay over r²SCAN's conduction edge or within 0.3 eV of it gave them to the band, but none of 11 deeper ones. With their electrons kept, their levels moved by 0.05 eV (root mean square; 3% of r²SCAN's gap). With the hydroxyl, 13 r²SCAN levels differed in VASP by 0.02 eV (2% of the gap), and 11 lay on average 0.57 eV over the RPA's, HSE06's 0.36 over, DD-PBE0's 0.04 under and HISS's 0.06 over (19, 12, 1 and 2% of G₀W₀'s gap). The correction for images puts its whole charge at the H, which by a model of two point charges lowers its level by about 0.02 eV.", "lab_check": "Nothing that this method gives for defects in this film has been checked against measurements. Against six measured amorphous oxides with Sn or Mg, HSE06's gaps were on average 31% too narrow, and HISS's and DD-PBE0's 12 and 15% off (root mean squares). What follows is of the same method in oxides of In, Ga and Zn alone. We found no measured thermodynamic level or formation energy of this defect in an amorphous film, so those and their trends with composition are unchecked. r²SCAN and HSE06 make H a shallow donor in crystalline ZnO, In₂O₃ and β-Ga₂O₃, as H or muonium is observed to be, while DD-PBE0 and HISS put its (+1/−1) level 0.3 eV under β-Ga₂O₃'s conduction edge. In dense amorphous InGaZnO₄ each method makes the lowest H⁺ stabler than the lowest H⁻ up to the conduction edge, in all eight cells, and in HSE06 no neutral atom was stable at any of 58 sites, as measured carriers and muons imply. A hydroxyl beside two trapped electrons, which was searched after that check, is stabler than the cell's lowest H⁺ at the edge in one of them in DD-PBE0 and HISS, and in none in r²SCAN or HSE06. With no bar set, H⁻'s filled level there (at the 50 or so sites where it stood out from the valence band) was on average 27% shallower in HSE06 than a measured state that grows with H but may be OH's, and 3 to 6% deeper in HISS and DD-PBE0. Five of hydrogen's harmonic wavenumbers in crystalline ZnO and In₂O₃ were 5.3% from measured ones in r²SCAN (root mean square, with the stretches' anharmonicity taken out), which just misses our bar of 5%. HSE06's gap of amorphous InGaZnO₄ is 21% under measured ones, and DD-PBE0's and HISS's are 8 to 9% over.", "cell": {"atoms": "In56 W4 O96", "side_Å": 12.72, "film's_density_g/cm³": 7.04}, "site": "cell 1, site 88, an O that was chosen at random, apart from its cell's others", "cell's_gap_eV": {"r²SCAN": 1.28, "HSE06": 2.22, "DD-PBE0": 2.82, "HISS": 3.15, "HSE06, relaxed": 2.28}, "calculated_static_permittivity_in_the_correction": 18.3, "charges": [{"charge": "+1", "starting_structures": "50, of which 13 went to another place or bonding", "hydrogen_is": "a hydroxyl", "hydrogen": [{"nearest_O_Å": 1.019, "next_O_Å": 1.53, "between_those_O_Å": 2.55, "nearest_O's_metals": "In at 2.19 Å (5 O), In at 2.25 Å (5 O), In at 2.41 Å (6 O)", "Bader_charge_e": 0.61}], "from_the_chosen_site_Å": 1.81, "film's_change": {"furthest_move": "In by 1.07 Å", "move_over_0.5_Å": "4 In and 10 O", "bonds_broken": "9 In–O and 1 W–O", "bonds_made": "9 In–O"}, "atoms_within_3.5_Å_xyz": "H 0.00 0.00 0.00; O 0.62 -0.76 -0.26; O -0.84 1.21 0.44; In -0.11 -1.18 -2.29; In 0.91 -1.34 2.05; In 0.65 1.66 1.93; O -2.38 -0.66 -1.03; In -0.67 2.18 -1.42; In 2.77 -0.12 -0.40; O -1.19 -1.68 1.95; O 2.33 0.26 1.60; In -1.95 -2.29 0.10; In -2.96 0.83 0.39; O -0.88 0.62 -2.96; O 1.31 2.90 0.06; O 2.48 1.16 -1.95; O -0.69 -3.02 -1.52; O 0.14 0.20 3.44", "H's_wavenumbers_cm⁻¹": [2626, 1311, 1088], "formation_energy_eV": {"r²SCAN": -1.29, "HSE06": -1.31, "DD-PBE0": -1.02, "HISS": -1.08, "HSE06, relaxed": -1.28}, "of_which_the_images'_correction_in_r²SCAN_eV": 0.09}, {"charge": "0", "searched_without": "any start from the hydroxyl beside trapped electrons, which with one electron may be a form too, and the lowest", "starting_structures": "2, of which 2 gave electrons to the conduction band", "no_form": "r²SCAN found none here, and the hybrids weren't tried."}, {"charge": "−1", "searched_as": "H⁻ on metal", "starting_structures": "45, of which 4 went to another place or bonding and 19 gave electrons to the conduction band", "hydrogen_is": "H on metal", "hydrogen": [{"nearest_O_Å": 2.566, "its_metals": "In at 1.83 Å (5 O), In at 1.86 Å (5 O)", "Bader_charge_e": -0.4}], "from_the_chosen_site_Å": 2.71, "film's_change": {"furthest_move": "O by 1.25 Å", "move_over_0.5_Å": "4 O", "bonds_broken": "2 In–O", "bonds_made": "5 In–O"}, "atoms_within_3.5_Å_xyz": "H 0.00 0.00 0.00; In -0.44 1.75 -0.29; In 1.47 -0.86 -0.75; O -0.70 1.66 1.83; O -1.88 -1.61 -0.82; O 0.34 -0.63 -2.57; O 2.46 -0.76 1.11; O -2.43 1.18 -1.07; O 1.51 2.53 -0.12; O -1.35 -1.93 1.89; O 0.90 -2.92 -0.08; O 2.92 0.75 -1.66; W -2.68 -2.05 0.66", "H's_wavenumbers_cm⁻¹": [1644, 989, 637], "highest_filled_Kohn–Sham_level_with_over_8%_on_H,_where_near_or_over_the_valence_edge_eV": {"r²SCAN": -0.95, "HSE06": -1.78, "DD-PBE0": -2.38, "HISS": -2.59, "HSE06, relaxed": -1.88}, "formation_energy_eV": {"r²SCAN": 1.64, "HSE06": 1.47, "DD-PBE0": 1.2, "HISS": 0.96, "HSE06, relaxed": 1.39}, "of_which_the_images'_correction_in_r²SCAN_eV": 0.04, "to_add_for_a_free_energy_eV": {"for its H, against 0.05 bar of H₂": {"100 °C": 0.32}}}, {"charge": "−1", "searched_as": "a hydroxyl beside two trapped electrons", "starting_structures": "91, of which 73 gave electrons to the conduction band, 1 trapped their charge elsewhere in the film and 2 went to another place or bonding", "hydrogen_is": "a hydroxyl", "hydrogen": [{"nearest_O_Å": 0.975, "next_O_Å": 2.22, "between_those_O_Å": 3.12, "nearest_O's_metals": "In at 2.16 Å (5 O), In at 2.19 Å (6 O)", "Bader_charge_e": 0.59}], "trapped_electrons": {"of_the_highest_filled_level": "In with 3 O has 20% (and gains 0.59 e), In with 5 O has 13% (and gains 0.41 e)", "closest_of_those_metals": "In–In at 2.66 Å, against 4.22 in the perfect film"}, "from_the_chosen_site_Å": 2.86, "film's_change": {"furthest_move": "In by 1.88 Å", "move_over_0.5_Å": "1 In", "bonds_broken": "4 In–O", "bonds_made": "2 In–O"}, "atoms_within_3.5_Å_xyz": "H 0.00 0.00 0.00; O -0.14 -0.18 0.95; O 0.60 1.30 -1.70; In 1.63 0.41 2.04; In -0.71 -2.15 1.72; O 1.03 -2.74 0.53; O -0.40 -1.61 -2.57; O -1.04 2.89 -0.19; O -1.70 -2.59 -0.17; O 2.45 1.77 0.70; In -2.41 -1.32 -1.62; O -2.61 0.72 -1.81; In 2.68 1.29 -1.34; In 0.64 3.07 0.97; O 0.21 1.86 2.72; O 3.07 -0.80 -1.26; In 0.13 0.24 -3.41", "H's_wavenumbers_cm⁻¹": [3568, 931, 563], "trapped_electrons'_Kohn–Sham_level_eV": {"r²SCAN": 0.11, "HSE06": -0.29, "DD-PBE0": -0.87, "HISS": -0.69, "HSE06, relaxed": -0.46}, "formation_energy_eV": {"r²SCAN": 1.03, "HSE06": 0.69, "DD-PBE0": 0.44, "HISS": 0.25, "HSE06, relaxed": 0.65}, "of_which_the_images'_correction_in_r²SCAN_eV": 0.04, "relaxed_at_+1,_in_r²SCAN_at_the_lower_cutoff": {"over_the_form_given_at_+1_eV": 0.18, "film's_furthest_atom_from_its_first_place_Å": 1.08}}], "level_(+1/−1)_from_the_conduction_edge_eV": {"r²SCAN": 1.16, "HSE06": 1.0, "DD-PBE0": 0.73, "HISS": 0.67, "HSE06, relaxed": 0.96}, "that_level_with_each_form_at_−1_eV": {"searched as H⁻ on metal": {"r²SCAN": 1.46, "HSE06": 1.39, "DD-PBE0": 1.11, "HISS": 1.02, "HSE06, relaxed": 1.34}, "searched as a hydroxyl beside two trapped electrons": {"r²SCAN": 1.16, "HSE06": 1.0, "DD-PBE0": 0.73, "HISS": 0.67, "HSE06, relaxed": 0.96}}, "stable_charge_at_the_conduction_edge,_before_any_hop": {"r²SCAN": "+1", "HSE06": "+1", "DD-PBE0": "+1", "HISS": "+1", "HSE06, relaxed": "+1"}, "those_methods_agree_on_it": true, "notes": ["At charge +1, the film doesn't go back once the defect is undone, but in r²SCAN stays 0.19 eV over where it began.", "In the second form at −1, in r²SCAN and HSE06, the highest filled level lies over the conduction edge or within 0.3 eV of it, so in a larger cell the band may take its electrons."], "note_on_the_runs": "A run of rough relaxations has up to four, with the time of all and the steps of the longest.", "run_times": ["rough r²SCAN relaxations of a search, in our DFT code, 58 runs (156 to 157 atoms): 66 to 2,376 s each on 4 vCPUs (AMD EPYC, AMD EPYC 9755, Intel Xeon).", "relaxations with a learned potential, and not DFT, 2 runs (157 atoms): 6 s each on one shared H100.", "r²SCAN relaxation and single point, in our DFT code, 6 runs (156 to 157 atoms): 257 to 841 s each on 8 vCPUs (AMD EPYC, AMD EPYC 9755, Intel Xeon).", "single points in HSE06, DD-PBE0, HISS, with the search for lower states, in our DFT code, 3 runs (157 atoms): 42 to 60 s each on one H100.", "HSE06 relaxation and single point, in our DFT code, 3 runs (157 atoms): 25 to 27 s each on one H100.", "r²SCAN force constants by finite differences, in our DFT code, 3 runs (157 atoms): 514 to 721 s each on 8 vCPUs (AMD EPYC 9755, Intel Xeon).", "the molecule H₂ in each method, in our DFT code (2 atoms): 312 s on 8 vCPUs (Intel Xeon).", "single points in HSE06, DD-PBE0, HISS, with the search for lower states, in our DFT code (156 atoms): 1,553 s on 16 vCPUs (AMD EPYC 9755).", "HSE06 relaxation and single point, in our DFT code (156 atoms): 890 s on 16 vCPUs (AMD EPYC 9755).", "single points in r²SCAN, HSE06, DD-PBE0, HISS, with the search for lower states, in our DFT code (156 atoms): 4,052 s on 32 vCPUs (Intel Xeon).", "single points in HSE06, with the search for lower states, in our DFT code (156 atoms): 36 s on one H100."]}